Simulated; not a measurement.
{"formula": "C16H12Cu2HgI4N2S", "space_group": "C2/c", "property": "Bader charges", "method": {"name": "r²SCAN+rVV10, with Bader's analysis of the density", "program": "our DFT code", "known_error": "In our tests on over 100 crystals, our DFT code's and VASP's mean charges of an element differed by 0.01 e in the median, and by about 0.3 e at most, in perchlorates, where our DFT code's match a calculation with all the electrons."}, "notes": ["Sites are numbered by element in the order of the structure's list, and are given only where an element's atoms differ by 0.05 e or more.", "A Bader charge is not an oxidation state: in a salt it's usually smaller, and in an alloy it also counts how the atoms share the space.", "Our own script averages the atoms' charges, and gives any maximum of the density on a bond between two like atoms of a non-metal or metalloid to those atoms.", "The values leave out spin–orbit coupling.", "The remaining notes are on the crystal's structure and ground state.", "r²SCAN binds monovalent Cu in halides too weakly against divalent Cu and the metal, by 0.3 to 0.5 eV for each Cu atom in our tests against measurement. So it makes the real CuCl, CuBr and CuI unstable, and halides with less Cu too stable.", "r²SCAN+rVV10 puts Cu's and Ag's filled d levels too high, so such a compound's gap is typically 0.6 to 1.1 eV too narrow, and can close."], "values": {"mean_charges_e": {"N": -1.36, "H": 0.08, "Cu": 0.58, "Hg": 0.43, "C": 0.11, "S": -0.05, "I": -0.38}, "charges_of_unlike_sites_e": {"C1": -0.01, "C2": -0.1, "C3": -0.01, "C4": 0.0, "C5": 0.09, "C6": 0.92, "C7": -0.01, "C8": -0.01}, "mean_basin_volumes_Å3": {"N": 20.1, "H": 6.4, "Cu": 14.5, "Hg": 26.7, "C": 10.2, "S": 17.6, "I": 47.6}}, "structure": {"cell": {"a": 9.789, "b": 14.061, "c": 16.13, "beta": 95.59}, "sites": [["N", "8f", 0.23, 0.2276, 0.3105], ["H", "8f", 0.0619, 0.1817, 0.0915], ["H", "8f", 0.0763, 0.0022, 0.8437], ["H", "8f", 0.1, 0.0125, 0.1958], ["H", "8f", 0.1374, 0.1127, 0.963], ["H", "8f", 0.1412, 0.3791, 0.5033], ["H", "8f", 0.2178, 0.4419, 0.3727], ["Cu", "8f", 0.1948, 0.2088, 0.7774], ["Hg", "4e", 0, 0.5392, 0.25], ["C", "8f", 0.0128, 0.1539, 0.4563], ["C", "8f", 0.023, 0.0375, 0.6681], ["C", "8f", 0.0288, 0.1161, 0.9711], ["C", "8f", 0.0676, 0.0811, 0.5909], ["C", "8f", 0.1528, 0.1552, 0.4447], ["C", "8f", 0.1953, 0.1938, 0.3704], ["C", "8f", 0.207, 0.0844, 0.5791], ["C", "8f", 0.2507, 0.1198, 0.5062], ["S", "4e", 0, 0.8742, 0.25], ["I", "8f", 0.1248, 0.3434, 0.8783], ["I", "8f", 0.1297, 0.4104, 0.1445]], "relaxed_in": "r²SCAN+rVV10", "starting_structure": "a measured one from the Crystallography Open Database"}, "ground_state": {"method": "r²SCAN+rVV10", "program": "our DFT code", "energy_above_hull_meV_per_atom": 214, "magnetic_order": "none"}, "run_times": {"this_property": ["Our DFT code, r²SCAN+rVV10 single point with Bader charges (76 atoms, 45 k-points): 54 s on 16 vCPUs (AMD EPYC)."]}}